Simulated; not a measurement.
{"formula": "YPd4Sn3", "space_group": "Pm", "property": "plasma frequency and Fermi velocity", "method": {"name": "r²SCAN", "program": "The DFT code and BoltzTraP2 26.3.1", "known_error": "In our tests on 28 metals, its plasma frequencies missed the measured ones by 13% in the median and were mostly too high, most of all in the magnets Fe and FeSn, at 1.7 and 2.6 times the measured."}, "notes": ["BoltzTraP2 interpolated the bands from 2651 irreducible k-points. The sums over the Fermi surface are at 300 K, without spin–orbit coupling. The plasma frequency is Drude's, unscreened. All electrons are taken to have one mean free path λ, which isn't calculated. Correlations that make electrons heavier are left out."], "structure": {"cell": {"a": 5.553, "b": 4.437, "c": 6.31, "beta": 93.31}, "sites": [["Y", "1a", 0, 0, 0], ["Pd", "1a", 0.3507, 0, 0.6459], ["Pd", "1a", 0.4882, 0, 0.1637], ["Pd", "1b", 0.0143, 0.5, 0.6941], ["Pd", "1b", 0.8018, 0.5, 0.2454], ["Sn", "1a", 0.8145, 0, 0.5062], ["Sn", "1b", 0.2878, 0.5, 0.3434], ["Sn", "1b", 0.5319, 0.5, 0.8638]], "relaxed_in": "r²SCAN", "starting_structure": "a calculated one from the Open Quantum Materials Database"}, "values": {"plasma_frequency_eV": 4.24, "rms_fermi_velocity_1e5_m_per_s": 5.93, "resistivity_times_mean_free_path_1e-16_ohm_m2": 17.1, "lowest_plasma_frequency_eV": 3.63, "highest_plasma_frequency_eV": 4.94, "resistivity_times_mean_free_path_along_best_axis_1e-16_ohm_m2": 13.2, "resistivity_times_mean_free_path_along_worst_axis_1e-16_ohm_m2": 22.0}, "ground_state": {"method": "r²SCAN", "program": "dft", "energy_above_hull_meV_per_atom": 66, "magnetic_order": "none"}, "notes_on_the_results": {"notes": ["The plasma frequency is 4.94 eV along b, 4.04 at 5° from [101] and 3.63 at 12° from [10−1], with a root mean square of 4.24. On their own k-mesh, these sums have 0.38 states per eV and atom at the Fermi level.", "The resistivity times λ is 13.2 × 10⁻¹⁶ Ω m² along b, 18.6 at 14° from [101] and 22.0 at 21° from [10−1], with a harmonic mean of 17.1."]}, "run_times": {"this_property": ["r²SCAN single point with band energies, 8 runs (8 atoms, 280 k-points): from 18 s (bands at 365 k-points) to 67 s (bands at 1,326 k-points) on 16 vCPUs (AMD EPYC), summing to 4.2 min.", "BoltzTraP2, band interpolation and Boltzmann transport, 4 runs (8 atoms, 6 bands): from 6 s (140 irreducible k-points) to 33 s (2,651 irreducible k-points) on 4 vCPUs (AMD EPYC), summing to 54 s.", "Together these used 70 vCPU-minutes."]}}